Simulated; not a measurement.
{"step": "PF2* → PF* + F*", "face": "NiAl(100)", "about": "Part of a network of reactions for the thermal atomic layer deposition of NiAl on itself. The slab was cut from the crystal at rev-vdW-DF2's lattice (a = 2.881 Å), and is 8.6 Å thick, with its lowest 57% of atoms held and Al outermost. In rev-vdW-DF2 its surface energy is 26% above that of the lowest face that was tried, (110), at chemical potentials midway between those of the film's equilibria with its two neighbouring solids. In rev-vdW-DF2's tests of this slab with Cl, CO and an adatom, a finer k-mesh than the energies' moved an energy of adsorption by up to 0.02 eV (1.4%), a wider cell (where the site was the same) by 0.007 eV (0.4%), and more held layers by 0.03 eV (1.9%), where the percentages are of those energies' mean size.", "method": "Plane-wave PAW DFT in our DFT code. rev-vdW-DF2 made the structures and vibrations, from starts that learned potentials proposed, and r²SCAN+rVV10, optB88-vdW and RPBE are single points on those structures. optB88-vdW is close kin to rev-vdW-DF2, so their agreement shows little, and RPBE has no dispersion, so it binds large fragments too weakly. A star marks what is adsorbed. Each fragment is alone in its cell on a clean face, where a film that grows is crowded and rough. Energies are electronic, with no zero-point energy unless they say so. The slab is Al48Ni36, with its lowest 48 atoms held, in a cell of 1.00 nm² by 22.5 Å, with a dipole correction. Its k-mesh is 2×2 shifted for structures and 3×3 shifted for energies, which are extrapolated from a Gaussian smearing of 0.2 eV. Each energy had a search for lower electronic states. rev-vdW-DF2's also tested for a magnet, and the other methods have spin only where it found one. Wavenumbers are with the slab held still, so by the reduced mass the stretch of a bond to one of its atoms is too low, by up to about half where that atom is much the lighter. Reactants and products are each at their lowest found, and apart, from runs that aren't among those timed here. Atoms count as bonded within 1.22 times the sum of their covalent radii plus 0.1 Å, and hollows of different stacking aren't told apart.", "search": "The learned potential PET-MAD began 18 scans and 40 guesses with the bonds half made, and refined the lowest, which it also tried at 24 other places. Another learned potential climbed from 32 copies of the lowest tops. DFT tried 1 of the lowest paths, and a lower one may exist. Moves between sites and conformers are taken to be faster than the step. One calculator jumped between all these structures, which is the likely cause of any warning on its trajectory's energy.", "known_errors": ["Against 15 barriers of small molecules on Ru, Rh, Ir and NiAl, derived from measurements (three are those of functionals that match molecular beams, one of them RPBE), the mean absolute error was 0.41 eV (46% of the mean size) in rev-vdW-DF2, 0.50 (55%) in r²SCAN+rVV10, 0.35 (39%) in optB88-vdW and 0.16 (18%) in RPBE. On average rev-vdW-DF2 put the 7 from the gas 0.56 eV (77%) too low, the 5 splittings on the surface 0.29 eV (31%) too low and the 3 recombinations 0.28 eV (22%) too high. In rev-vdW-DF2, 29 differences between them of over 0.2 eV (0.87 on average) were 58% off, and 86% had the right sign. So rev-vdW-DF2 missed our pass mark (0.2 eV and 25%, with differences under 50% off and 85% right in sign). RPBE met it. Trends between faces are barely tested. No measured case had a halogen, a precursor or a large ligand, or was on Mo or a silicide.", "A random 162 steps were searched again on PET-MAD alone, about three times as hard and from another seed. In rev-vdW-DF2 its top was over 0.1 eV lower (about 14% of a typical barrier) in 24, and that much higher in 11. Only 10 of the lower ones were converged saddles that lead to the products, and those were at most 0.5 eV lower.", "As a test of the program alone, VASP made r²SCAN+rVV10 single points on the same structures for 1099 steps of smaller fragments without spin. Its barriers differed from our DFT code's by a mean 0.004 eV (0.6% of their mean size), and by at most 0.03."], "outcome": "The top is a saddle that was converged on DFT's forces, with a negative curvature along its mode. DFT relaxations from its two sides gave the structures before and after it. Those could stop at 0.05 eV/Å, so either may be a shelf and no true minimum.", "top_above_the_reactants_eV": {"rev-vdW-DF2": 0.03, "r²SCAN+rVV10": 0.05, "optB88-vdW": 0.03, "RPBE": 0.01, "range": "0.04 eV, of values near zero (0.02 eV without RPBE)"}, "rates": {"about": "By transition-state theory, at kT/h over the highest in free energy of the top and the two sides, with no tunnelling, diffusion or count of equivalent paths. Where two fragments meet, a constant is per site, and is to be multiplied by both coverages. The adsorbate's atoms vibrate harmonically on a rigid slab, with imaginary modes and those under 50 cm⁻¹ raised to that, which understates the entropy of what is loosely bound.", "°C": [200, 300, 400], "forward": {"rev-vdW-DF2_zero_point_change_to_the_top_eV": -0.02, "rev-vdW-DF2_prefactor_over_the_top_at_300_°C_per_s": "7.8e+12", "log10_rate_constant_per_s": {"rev-vdW-DF2": [12.7, 12.8, 12.8], "r²SCAN+rVV10": [12.5, 12.6, 12.7], "optB88-vdW": [12.7, 12.8, 12.8], "RPBE": [13.0, 13.0, 13.0], "range": [0.5, 0.4, 0.3], "range_without_RPBE": [0.2, 0.2, 0.1]}}, "backward": {"rev-vdW-DF2_zero_point_change_to_the_top_eV": -0.03, "rev-vdW-DF2_prefactor_over_the_top_at_300_°C_per_s": "2.9e+12", "log10_rate_constant_per_s": {"rev-vdW-DF2": [1.0, 3.0, 4.5], "r²SCAN+rVV10": [-1.5, 1.0, 2.7], "optB88-vdW": [1.8, 3.6, 5.0], "RPBE": [-1.1, 1.3, 3.0], "range": [3.3, 2.6, 2.3], "range_without_RPBE": [3.3, 2.6, 2.3]}}}, "in_rev-vdW-DF2": {"apart": {"PF2*": "F to 1 Al (×2); P to 4 Al", "F*": "F to 1 Al", "PF*": "P to 4 Al"}, "along_the_path": {"before": {"eV_against_the_top_on_the_structures_mesh": -0.02, "parting_F1–P2_Å": 2.12, "bonded": "F to 1 Al (×2); P to 4 Al"}, "top": {"eV_against_the_top_on_the_structures_mesh": 0.0, "parting_F1–P2_Å": 2.22, "bonded": "F to 1 Al (×2); P to 4 Al"}, "after": {"eV_against_the_top_on_the_structures_mesh": -2.42, "parting_F1–P2_Å": 3.35, "bonded": "F to 2 Al (×2); P to 4 Al"}}, "at_the_top": {"bonds_to_the_slab_Å": {"F1–Al(s)": [1.76], "P2–Al(s)": [2.55, 2.55, 2.78, 2.78], "F3–Al(s)": [1.76]}, "own_bonds_Å": {"F1–P2": 2.22, "P2–F3": 2.22}, "bader_charge_e": -2.32, "bader_charges_e": {"F1": -0.85, "P2": -0.62, "F3": -0.85}, "work_function_eV": {"clean": 4.22, "with_it": 4.63}, "largest_move_of_a_slab_atom_Å": 0.14, "wavenumbers_cm-1": "199i 114 117 121 157 186 212 471 472", "structure_Å": "F1 0.00 0.00 1.77; P2 0.45 -2.17 1.76; F3 0.89 -4.34 1.78; Al(s) 0.01 -0.06 0.02; Al(s) 2.34 -1.79 0.09; Al(s) -1.45 -2.56 0.09; Al(s) 0.88 -4.29 0.02"}}, "notes": ["Past the top further bonds part, to give 2 F* + P*, so the path doesn't end at the equation's products, and any backward rate follows only from detailed balance."], "run_times": ["a search for a fragment's poses with the learned potential PET-MAD (87 atoms): 1,286 s on 16 vCPUs (Intel Xeon).", "a search for a step's saddles with the learned potential PET-MAD (87 atoms): 764 s on 16 vCPUs (AMD EPYC).", "rev-vdW-DF2 search for a saddle and its ends in our DFT code, with the learned potential PET-MAD choosing the steps (87 atoms): 766 s on 16 vCPUs (Intel Xeon).", "rev-vdW-DF2 relaxation of a slab in our DFT code (84 atoms): 53 s on 16 vCPUs (Intel Xeon).", "rev-vdW-DF2 single point on a slab in our DFT code, with a search for lower electronic states, 3 runs (84 to 87 atoms): 33 to 392 s each on 16 vCPUs (AMD EPYC, Intel Xeon).", "r²SCAN+rVV10 single point on a slab in our DFT code, with a search for lower electronic states, 2 runs (84 to 87 atoms): 108 to 131 s each on 16 vCPUs (AMD EPYC).", "optB88-vdW single point on a slab in our DFT code, with a search for lower electronic states, 2 runs (84 to 87 atoms): 43 to 44 s each on 16 vCPUs (AMD EPYC, Intel Xeon).", "RPBE single point on a slab in our DFT code, with a search for lower electronic states, 2 runs (84 to 87 atoms): 25 to 34 s each on 16 vCPUs (AMD EPYC).", "searches for saddles and their ends with a learned potential, and not DFT (87 atoms): 26 s on one shared H100.", "rev-vdW-DF2 force constants of an adsorbate by finite differences in our DFT code (87 atoms): 210 s on 16 vCPUs (AMD EPYC)."]}